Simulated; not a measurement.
{"formula": "CeAuIn", "space_group": "P-62m", "property": "surface energy and work function", "of": {"face": "(1 1 -2 1)", "terminations": ["AuIn, with Ce at 0.50 Å beneath it as cut", "2 Au, with 2 Ce at 0.25 Å beneath it as cut"]}, "method": {"name": "r²SCAN on a slab", "program": "dft"}, "notes": ["The cut breaks 11.6 Ce–In (3.38 to 3.53 Å), 9.0 Ce–Au (3.17 to 3.22 Å), 6.4 Au–In (2.87 to 2.98 Å) and 2.6 In–In (3.33 Å) bonds per nm², for the two new faces together.", "The slab's two sides differ, so its energy and stress are their means, and any pair of numbers is in the order of the terminations.", "The slab is bare and stoichiometric. A learned potential (PET-OMat) chose its cut and starting positions, from which r²SCAN relaxed it, with its middle held.", "The values leave out spin–orbit coupling.", "The remaining notes are on the crystal's structure and ground state.", "r²SCAN leaves the 4f electron of trivalent Ce at the Fermi level, which can make an insulator a metal. A partly filled 4f shell has several states in r²SCAN, and a calculation can end in one that is up to 0.1 eV per atom above the lowest.", "r²SCAN can give a metal moments that are too large, or that the real one lacks, and can choose the wrong order."], "caution": "Some of these results are doubtful; see the notes after them.", "structure": {"cell": {"a": 7.766, "c": 4.269}, "sites": [["Ce", "3f", 0.4146, 0, 0], ["Au", "1a", 0, 0, 0], ["Au", "2d", "1/3", "2/3", 0.5], ["In", "3g", 0.7523, 0, 0.5]], "relaxed_in": "r²SCAN", "starting_structure": "a measured one from the Crystallography Open Database", "slab": {"atoms": 36, "thickness_A": 11.5, "surface_cell": {"a": 8.86, "b": 8.86, "gamma": 98.7}}}, "values": {"mean_surface_energy_J_per_m2": null, "work_function_eV": null}, "ground_state": {"method": "r²SCAN", "program": "dft", "energy_above_hull_meV_per_atom": 0, "magnetic_order": "ferromagnetic", "kind_of_order_is_decided_in_this_method": false}, "notes_on_the_results": {"notes": ["The slab, or the cell that it's set against, may not have kept the crystal's state of spins and orbitals. So its figures are unreliable, and none is given as a value.", "The remaining notes are on the crystal's structure and ground state.", "One compound that might be among its lowest competing phases, Ce₂Au₃In₅ (space group Pnma, with 80 atoms in its primitive cell), went uncalculated, so the energy above the hull may be too low.", "The magnetic order is undecided, since the lowest states are too close to rank with confidence.", "The magnetic order is in doubt, since the runs that ranked the orders may have filled the orbitals differently."], "on_the_method": {"known_error": "None applies, since it gives no value."}}, "run_times": {"this_property": ["The learned potential PET-OMat, first guess at the structure, which DFT may not use (9 atoms): 8 s on 4 vCPUs (AMD EPYC).", "The learned potential PET-OMat, screening and relaxations of candidate slabs, 3 runs (at most 96 atoms): from 33 s (1 face) to 3.5 min (11 faces) on 16 vCPUs, summing to 4.7 min.", "r²SCAN relaxation in a fixed cell, with its SCF unconverged, 5 runs (spin-polarised, cell with vacuum): from 7.1 min (27 atoms, 25 k-points) to 88 min (36 atoms, 25 k-points) on 16 vCPUs, summing to 3.4 h.", "r²SCAN relaxation in a fixed cell, with its SCF unconverged, 2 runs (72 atoms, 15 k-points, spin-polarised, cell with vacuum): 2.7 to 3.7 h each on 32 vCPUs (AMD EPYC).", "r²SCAN relaxation in a fixed cell (36 atoms, 25 k-points, spin-polarised, cell with vacuum, 6 steps): 3.8 h on 32 vCPUs (AMD EPYC).", "r²SCAN relaxation in a fixed cell, 2 runs (spin-polarised, cell with vacuum, 4 steps): 49 min (18 atoms, 45 k-points) and 55 min (27 atoms, 25 k-points) on 16 vCPUs (AMD EPYC).", "r²SCAN single point, with its SCF unconverged, 3 runs (spin-polarised): from 16 min (18 atoms, 91 k-points, cell with vacuum) to 1.7 h (36 atoms, 49 k-points, cell with vacuum) on 16 vCPUs (AMD EPYC), summing to 2.3 h.", "r²SCAN single point, 3 runs (spin-polarised): from 24 min (9 atoms, 1,127 k-points) to 3.4 h (36 atoms, 49 k-points, cell with vacuum) on 32 vCPUs, summing to 4.3 h.", "r²SCAN single point, 3 runs (spin-polarised): from 2.4 min (9 atoms, 784 k-points) to 71 min (27 atoms, 49 k-points, cell with vacuum) on 16 vCPUs (AMD EPYC), summing to 85 min.", "r²SCAN relaxation in a fixed cell, out of memory, 2 runs (spin-polarised, cell with vacuum): 4 s (72 atoms, 15 k-points) and 4 s (36 atoms, 25 k-points) on 32 vCPUs.", "Together these used 605 vCPU-hours.", "These runs were for 5 cuts of its faces together."]}}